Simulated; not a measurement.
{"formula": "RbNpV2O8", "space_group": "C2/m", "property": "magnetic ground state among collinear orders", "method": {"name": "r²SCAN", "program": "dft", "known_error": "On compounds of Ce, Yb and the actinides in our tests, it told rightly whether a magnet has a net moment or is an antiferromagnet in 29 of 41, and gave moments to 30 of 43 that have no magnetic order."}, "notes": ["The moments are spins alone, and a site's is that within a sphere whose radius is about 0.4 of its atom's shortest bond.", "A label such as O1 counts that element's sites, in the structure's order.", "The values with spin–orbit coupling rest on a further run, with no atom moved and the spins started along c. All the others leave it out. A small change in an actinide's spin doesn't show that the coupling matters little.", "A partly filled 5f shell has several states in r²SCAN, and a calculation can end in one that is up to 0.1 eV per atom above the lowest, with another gap and another ranking of the magnetic orders.", "The moments on neptunium are the spins alone, without the orbital moment, which opposes the spin and is usually as large or larger. The real moments on neptunium, and their order, may be quite different, or they may vanish.", "r²SCAN puts the filled 5f levels of neptunium too high and the empty ones too low, so the real gap may be much wider than r²SCAN's, as it was by 1.5 to 2 eV in our tests of three dioxides.", "With spin–orbit coupling a gap in r²SCAN is usually too narrow, so it needn't be nearer the real one than the gap without."], "caution": "Some of these results are doubtful; see the notes after them.", "values": {"magnetic_order": "ferromagnetic", "kind_of_order_is_decided_in_this_method": false, "net_moment_μB_per_formula_unit": 2.0, "magnetisation_T": 0.1, "site_moments_μB": {"Np": 1.77, "O1": -0.05}, "with_spin_orbit": {"sizes_of_spin_moments_μB": {"Np": 1.64}, "net_spin_moment_μB_per_formula_unit": 1.88}, "without_it_on_the_same_k_points": {"sizes_of_spin_moments_μB": {"Np": 1.77}, "net_spin_moment_μB_per_formula_unit": 2.0}, "list_of_orders": [{"order": "spins opposed in none of the Np–Np pairs at 5.49 Å and all at 8.24 Å", "energy_meV_per_magnetic_atom": -0.1}, {"order": "parallel spins", "energy_meV_per_magnetic_atom": 0}, {"order": "spins opposed in half of the Np–Np pairs at 5.49 Å and none at 8.24 Å", "energy_meV_per_magnetic_atom": 2.8}, {"order": "spins opposed in half of the Np–Np pairs at 5.49 Å and all at 8.24 Å", "energy_meV_per_magnetic_atom": 2.8}, {"order": "spins opposed in all of the Np–Np pairs at 5.49 Å and none at 8.24 Å", "energy_meV_per_magnetic_atom": 4.6}]}, "structure": {"cell": {"a": 9.297, "b": 5.854, "c": 8.239, "beta": 93.96}, "sites": [["Rb", "2a", 0, 0, 0], ["Np", "2c", 0, 0, 0.5], ["V", "4i", 0.3664, 0, 0.7129], ["O", "4i", 0.2186, 0, 0.5672], ["O", "4i", 0.3136, 0, 0.8952], ["O", "8j", 0.0328, 0.2538, 0.316]], "relaxed_in": "r²SCAN", "starting_structure": "a calculated one from the Alexandria database"}, "ground_state": {"method": "r²SCAN", "program": "dft", "energy_above_hull_meV_per_atom": 21}, "notes_on_the_results": {"notes": ["By their coarse meshes of k-points, the list's energies can be several meV off.", "The magnetic order is undecided, since the lowest states are too close to rank with confidence. One of them has opposed spins and no net moment, and the values are for another.", "This is the lowest state found from eight collinear starts. The list's distances and energies, per Np, are from rougher runs with fewer k-points, on the structure relaxed from parallel spins. With the full k-points, and relaxed only where that promised a gain, the best other state lies within 0.1 meV per Np of it. In the rougher runs, an opposed order at +3.6 meV per Np has a gap in r²SCAN that is 0.23 eV wider than parallel spins'. The list leaves out further states, from +3.6 up."]}}